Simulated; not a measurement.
{"formula": "Hf4Fe7Si6", "space_group": "Im-3m", "property": "magnetic moments under pressure", "method": {"name": "r²SCAN, from cells of slightly less and more volume with the shape and atoms relaxed, at 0 K", "program": "dft", "known_error": "In our tests of r²SCAN on three strongly magnetic metals, the net moment's fall with pressure was within 12% of the measured one in two of them, but three times too small in YFe₂, and in 29 crystals whose d ln m/d ln V was 1 or more, another meta-GGA found no magnetic order in half, and typically differed by a factor of two in the rest."}, "notes": ["The values leave out spin–orbit coupling.", "The remaining notes are on the crystal's structure and ground state.", "r²SCAN puts the magnetic metals Cr, Fe and Co too low in energy beside many of their compounds, so one that has been made can seem unstable, most of all where that element is among its competing phases.", "r²SCAN can give a metal moments that are too large, or that the real one lacks, and can choose the wrong order."], "values": {"log_moment_slope_with_log_volume": 2.2, "hydrostatic_bulk_modulus_GPa": 168}, "structure": {"cell": {"a": 7.722}, "sites": [["Hf", "8c", 0.25, 0.25, 0.25], ["Fe", "2a", 0, 0, 0], ["Fe", "12d", 0.25, 0, 0.5], ["Si", "12e", 0.3217, 0, 0]], "relaxed_in": "r²SCAN", "starting_structure": "a calculated one from the Alexandria database"}, "ground_state": {"method": "r²SCAN", "program": "dft", "energy_above_hull_meV_per_atom": 69, "magnetic_order": "ferrimagnetic"}, "notes_on_the_results": {"notes": ["With 2% less and more volume (steps of 0.02 in ln V), and the shape and atoms relaxed, in the same magnetic order, the pressure changes by +3.53 and −3.17 GPa, which is a bulk modulus of 168 GPa.", "The integral of the spin density's size, which is 0.77 μB per atom, changes by −4.27% when squeezed and by +4.53% when stretched, so d ln m/d ln V is 2.20. The net moment changes by −0.081 and +0.113 μB per formula unit."]}, "run_times": {"this_property": ["r²SCAN relaxation in a fixed cell, 3 runs (17 atoms, 8×8×8 k-mesh, spin-polarised): from 33 s (1 step) to 42 s (3 steps) on 16 vCPUs (Intel Xeon), summing to 1.9 min."]}}